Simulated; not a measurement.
{"guest": "Nb", "face": "Mo(110)", "about": "Nb in place of Mo, from the face inwards. That bears on whether it gathers at the face of a growing film of Mo, or is buried in it. The face was cut from the crystal with a = 3.15 Å.", "method": "Plane-wave PAW DFT in VASP 6.6.1, with its usual datasets at 450 eV. rev-vdW-DF2 made the structures, from the proposals of the learned potential PET-MAD. RPBE, BEEF-vdW and r²SCAN+rVV10 are single points on those, with all lengths scaled to each one's own lattice. The face is an ideal one, in a small cell with no other defect, and energies are electronic unless they say otherwise. The slab is Mo48, 11.1 Å thick with its lowest 16 atoms held, in a cell of 0.56 nm² by 24.6 Å. Its k-mesh is 3×3 for structures and 5×5 for energies, which are extrapolated from a Gaussian smearing of 0.2 eV, and have a dipole correction. The slab's runs have no spin, and each state was tested for a magnet from one start in rev-vdW-DF2. Against rev-vdW-DF2's, lengths are +0.9% in RPBE, +0.6% in BEEF-vdW, +0.0% in r²SCAN+rVV10. The guest is counted from solid Nb, and the atom that it replaces from solid Mo.", "search": "One Mo atom was replaced in each of 3 of its planes. At each site, PET-MAD relaxed 32 starts up to 1.5 Å off the site, and DFT the lowest one or two that stayed within 2.4 Å of it and left the other atoms on theirs. Any structure in which whole planes of the film had slid was set aside, even if lower, since these values are for the unfaulted film. The guest may be lower between the atoms, on top of the face, or where a neighbour has filled the site, none of which is sought here, and nor is any barrier.", "known_errors": ["Our check against measurements, mostly quoted ones, had only lone atoms in pure metals, with no halogen and only two on a lattice site. It added the interstitials' zero-point energies. For the deepest H's energy against the enthalpy of solution in the bulk, in 14 cases (H), rev-vdW-DF2 was off by a mean 0.11 eV (24% of their mean size), and by 21% in the changes between them, which met our mark. The first figure is 42% in RPBE, 52% in BEEF-vdW and 23% in r²SCAN+rVV10. For the face's state against the deepest, beside the enthalpy of segregation, in 15 cases (C, S, Si and H), rev-vdW-DF2 was off by a mean 0.29 eV (23% of their mean size), and by 56% in the changes between them, which missed our mark. The first figure is 25% in RPBE, 25% in BEEF-vdW and 30% in r²SCAN+rVV10. Those on a lattice site were off by 0.70 eV (50%) and 0.75 eV (79%), against measurements that we had marked beforehand as weak.", "In random samples, the differences between a case's states and tops moved by a mean 0.01 eV (1% of their mean size) and at most 0.10 eV, in 174 cases, with two more k-points each way in rev-vdW-DF2. Lone atoms' formation energies then moved by a mean 0.01 eV (1% of their mean size) and at most 0.14 eV, in 171 cases. The Bader charges' grid wasn't tested.", "Our DFT code, a second code with its own datasets, differed on the energies between states and tops by a mean 0.02 eV (1% of their mean size) and at most 0.14 eV, in 122 cases, and in r²SCAN+rVV10 by a mean 0.02 eV (1% of their mean size) and at most 0.15 eV, in 122 cases. It didn't repeat the formation energies.", "On lattice sites, a larger slab moved those differences in rev-vdW-DF2 by a mean 0.11 eV (13% of their mean size) and at most 0.53 eV, in 18 cases, and the formation energies by a mean 0.09 eV (5% of their mean size) and at most 0.59 eV, in 20 cases.", "Between the atoms, a larger slab moved those differences in rev-vdW-DF2 by a mean 0.08 eV (4% of their mean size) and at most 0.37 eV, in 9 cases, and the formation energies by a mean 0.05 eV (4% of their mean size) and at most 0.20 eV, in 9 cases.", "With three times the starts, on the same potential, 1 of 119 states and 1 of 15 tops were new or over 0.05 eV lower."], "sites": [{"site_under_the_outermost_atoms_Å": 0.0, "the_guest_lies": "in the site", "formation_energy_eV": {"rev-vdW-DF2": -0.54, "RPBE": -0.51, "BEEF-vdW": -0.5, "r²SCAN+rVV10": -0.61, "range": "0.11 eV, 20% of their mean size", "signs": "agree"}, "energy_over_that_at_4.4_Å_eV": {"rev-vdW-DF2": -0.14, "RPBE": -0.12, "BEEF-vdW": -0.11, "r²SCAN+rVV10": -0.17, "range": "0.06 eV, 44% of their mean size", "signs": "agree"}, "in_rev-vdW-DF2": {"move_off_the_site_Å": 0.13, "height_over_the_clean_face's_outermost_atoms_Å": 0.13, "nearest_neighbours_Å": {"Mo": [2.75, 2.76, 2.76, 2.76, 2.76, 2.76, 3.15, 3.15, 3.16, 3.16]}, "bader_charge_e": 0.44, "largest_move_of_a_film_atom_Å": 0.03, "it_and_its_neighbours_Å": "Nb 0.00 0.00 0.13; Mo 1.29 -0.91 -2.13; Mo -1.29 0.91 -2.13; Mo 0.00 -2.75 0.00; Mo 2.60 0.92 0.00; Mo -2.60 -0.92 0.00; Mo 0.00 2.75 -0.01; Mo 2.57 -1.82 0.00; Mo -2.57 1.82 0.00; Mo -1.28 -1.81 -2.12; Mo 1.28 1.81 -2.12"}}, {"site_under_the_outermost_atoms_Å": 2.1, "the_guest_lies": "in the site", "formation_energy_eV": {"rev-vdW-DF2": -0.37, "RPBE": -0.37, "BEEF-vdW": -0.38, "r²SCAN+rVV10": -0.41, "range": "0.04 eV, 10% of their mean size", "signs": "agree"}, "energy_over_that_at_4.4_Å_eV": {"rev-vdW-DF2": 0.02, "RPBE": 0.02, "BEEF-vdW": 0.02, "r²SCAN+rVV10": 0.02, "range": "0.00 eV, of values near zero", "signs": "too near zero to tell"}, "in_rev-vdW-DF2": {"move_off_the_site_Å": 0.0, "height_over_the_clean_face's_outermost_atoms_Å": -2.12, "nearest_neighbours_Å": {"Mo": [2.68, 2.68, 2.74, 2.74, 2.74, 2.74, 2.75, 2.75, 3.09, 3.09, 3.16, 3.16, 3.17, 3.17]}, "bader_charge_e": 0.59, "largest_move_of_a_film_atom_Å": 0.04, "it_and_its_neighbours_Å": "Nb 0.00 0.00 -2.12; Mo 1.30 -0.92 0.03; Mo -1.30 0.92 0.03; Mo 0.00 -2.74 -2.12; Mo 2.59 0.92 -2.12; Mo -2.59 -0.92 -2.12; Mo 0.00 2.74 -2.12; Mo 1.29 -0.91 -4.37; Mo -1.29 0.91 -4.37; Mo 1.29 1.82 0.01; Mo -1.29 -1.82 0.01; Mo 2.58 -1.82 -2.11; Mo -2.58 1.82 -2.11; Mo -1.29 -1.82 -4.37; Mo 1.29 1.83 -4.37"}}, {"site_under_the_outermost_atoms_Å": 4.4, "the_guest_lies": "in the site", "formation_energy_eV": {"rev-vdW-DF2": -0.39, "RPBE": -0.39, "BEEF-vdW": -0.39, "r²SCAN+rVV10": -0.43, "range": "0.04 eV, 10% of their mean size", "signs": "agree"}, "in_rev-vdW-DF2": {"move_off_the_site_Å": 0.01, "height_over_the_clean_face's_outermost_atoms_Å": -4.36, "nearest_neighbours_Å": {"Mo": [2.74, 2.74, 2.74, 2.74, 2.75, 2.75, 2.76, 2.76, 3.16, 3.16, 3.16, 3.16, 3.17, 3.17]}, "bader_charge_e": 0.57, "largest_move_of_a_film_atom_Å": 0.03, "it_and_its_neighbours_Å": "Nb 0.00 0.00 -4.36; Mo 0.00 -2.74 -4.36; Mo -2.59 -0.92 -4.36; Mo 2.59 0.92 -4.36; Mo 0.00 2.74 -4.36; Mo 1.29 -0.92 -6.61; Mo -1.29 0.92 -6.61; Mo 1.29 -0.91 -2.10; Mo -1.29 0.91 -2.10; Mo 2.58 -1.82 -4.36; Mo -1.29 -1.82 -6.60; Mo -2.58 1.82 -4.36; Mo 1.29 1.82 -6.60; Mo -1.29 -1.82 -2.11; Mo 1.29 1.82 -2.11"}}], "run_times": ["rev-vdW-DF2 single points on a crystal at several volumes in VASP, 2 runs (1 atoms): 353 to 382 s each on 16 vCPUs (AMD EPYC).", "RPBE single points on a crystal at several volumes in VASP, 2 runs (1 atoms): 25 s each on 16 vCPUs (AMD EPYC, Intel Xeon).", "BEEF-vdW single points on a crystal at several volumes in VASP, 2 runs (1 atoms): 380 to 420 s each on 16 vCPUs (AMD EPYC).", "r²SCAN+rVV10 single points on a crystal at several volumes in VASP, 2 runs (1 atoms): 94 to 96 s each on 16 vCPUs (AMD EPYC).", "a search with the learned potential PET-MAD, 4 runs (48 atoms): 31 to 51 s each on 16 vCPUs (AMD EPYC, Intel Xeon).", "rev-vdW-DF2 relaxation of a slab in VASP, with the learned potential PET-MAD choosing the steps, 5 runs (48 atoms): 728 to 1,115 s each on 16 vCPUs (AMD EPYC, Intel Xeon).", "rev-vdW-DF2 single point on a slab in VASP, with Bader's charges by critic2, 4 runs (48 atoms): 840 to 1,293 s each on 16 vCPUs (AMD EPYC).", "RPBE, BEEF-vdW and r²SCAN+rVV10 single points on a slab in VASP, 4 runs (48 atoms): 3,618 to 4,160 s each on 16 vCPUs (AMD EPYC, Intel Xeon).", "rev-vdW-DF2 test for spin in VASP, 4 runs (48 atoms): 1,603 to 10,745 s each on 16 vCPUs (AMD EPYC, Intel Xeon)."]}